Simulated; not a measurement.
{"formula": "K2Sn2S5", "space_group": "C2/c", "property": "relaxed structure and ground state", "method": {"name": "optB88-vdW", "program": "VASP 6.6.1", "in_general": "The crystal is relaxed with density functional theory in VASP, a plane-wave PAW code, using optB88-vdW, a nonlocal van der Waals functional, with spin. DFT starts from a learned potential's guess (PET-MAD or PET-OMat) where that lies near the starting structure, and from the starting structure too where the guess goes far. A few collinear magnetic orders are tried wherever a moment survives, and the relaxation keeps the starting symmetry unless such an order lowers it. All this is at 0 K, for perfectly ordered crystals, without zero-point energy, spin–orbit coupling or a Hubbard U. VASP gives the energies, forces and stresses, and our own optimiser moves the atoms and the cell, with the stress corrected for the finite cutoff."}, "values": {"volume_Å3_per_atom": 26.64, "density_g_per_cm3": 3.3, "formation_energy_eV_per_atom": -0.864, "band_gap_eV": 1.33, "least_direct_gap_eV": 1.56, "magnetic_order": "none"}, "structure": {"cell": {"a": 11.153, "b": 7.724, "c": 11.704, "beta": 107.95}, "sites": [["K", "8f", 0.2223, 0.1638, 0.3173], ["Sn", "8f", 0.0929, 0.3407, 0.9412], ["S", "4e", 0, 0.8292, 0.25], ["S", "8f", 0.0216, 0.3676, 0.121], ["S", "8f", 0.1977, 0.0446, 0.0408]], "relaxed_in": "optB88-vdW", "starting_structure": "a calculated one from the Materials Project", "before_relaxation": {"space_group": "C2/c", "cell": {"a": 11.124, "b": 7.84, "c": 11.684, "beta": 108.38}, "sites": [["K", "8f", 0.2193, 0.165, 0.3168], ["Sn", "8f", 0.0939, 0.3439, 0.9422], ["S", "4e", 0, 0.8164, 0.25], ["S", "8f", 0.0191, 0.3687, 0.1175], ["S", "8f", 0.1964, 0.0512, 0.0379]]}}, "notes_on_the_results": {"notes": ["Relaxed K₂Sn₂S₅: space group C2/c, 18 atoms in the primitive cell, 26.64 Å³ per atom, 3.30 g/cm³", "Neighbours: K has 8 S at 3.10 to 3.65 Å [1 more S at 4.06 Å]. Sn has 5 S at 2.45 to 2.67 Å [SnS₅ trigonal bipyramid]. S1 has 2 Sn at 2.53 Å (117° apart) and 4 K (2 at 3.50 and 2 at 3.65 Å). S2 has 2 Sn at 2.48 and 2.58 Å (95° apart) and 3 K (1 at 3.10, 1 at 3.41 and 1 at 3.56 Å). S3 has 2 Sn at 2.45 and 2.67 Å (90° apart) and 3 K (1 at 3.15, 1 at 3.29 and 1 at 3.36 Å). The shortest Sn–Sn distance is 3.63 Å and K–Sn 3.86 Å.", "Formation energy: −0.864 eV per atom, from bcc K (space group Im-3m), grey Sn (space group Fd-3m) and orthorhombic S₈ (space group Fddd).", "Magnetism: no moments survive from a start with parallel spins.", "Band gap (optB88-vdW): 1.33 eV, indirect, from the zone-boundary point k = (1, 0, 0) to Γ. The least direct gap is 1.56 eV, at Γ. Here k is in the reciprocal axes of the conventional cell."]}, "run_times": {"this_calculation": ["VASP, optB88-vdW single point, 2 runs (18 atoms): 1.7 min (48 k-points) and 2.4 min (15 k-points, spin-polarised, light settings) on 32 vCPUs.", "The learned potential PET-OMat, finite-difference Hessian to precondition DFT's relaxation (18 atoms): 7 s on 4 vCPUs (AMD EPYC).", "VASP, optB88-vdW relaxation (18 atoms, 15 k-points, 4 steps): 3.1 min on 32 vCPUs (AMD EPYC).", "VASP, optB88-vdW single point with band energies (18 atoms, 24 k-points, bands at 72 k-points): 5.1 min on 32 vCPUs (Intel Xeon).", "Together these used 6.5 vCPU-hours."]}}